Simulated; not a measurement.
{"formula": "CuCr4VSe8", "space_group": "F-43m", "property": "orbital make-up of the electronic states", "method": {"name": "r²SCAN, with Löwdin's projections of the states", "program": "our DFT code", "known_error": "In our tests on 61 crystals, our DFT code and VASP agreed within 0.05 eV on a centre and 1 point on a share nine times in ten, but another choice of orbitals often changes a share by 10 to 60% of itself, and typically moves a centre by 0.1 eV, or by 0.3 for an early metal's d and 0.7 for a metal's p."}, "notes": ["Our DFT code projects the states on free atoms' orbitals, made orthogonal by Löwdin's method, and our own script averages over energy, so counts and shares are approximate.", "A shell's centre is the mean energy of the middle 80% of its filled states, over all its element's atoms, and its marks are the means around their 10% and 90% points. Its count includes its share of the bonds, so a formally empty shell has one too.", "The shares of the highest filled and the lowest empty state are means over any states that are degenerate with them. Those within 0.3 eV can differ, since a flatter band nearby can outweigh that state.", "The rest of the states lies in shells that aren't named, such as most elements' outer s, or in no orbital, as between the atoms. Most metals' empty p shells aren't projected on, so their neighbours' counts and shares take in part of that weight.", "These states are calculated without spin–orbit coupling, which would split Se 4p.", "The remaining notes are on the crystal's structure and ground state.", "r²SCAN can choose the wrong magnetic order, or give one to a crystal that really has none."], "caution": "The crystal's structure or ground state is in some doubt; see the notes after the results.", "values": {"filled_shells": {"Cu 3d": {"electrons_per_atom": 9.7, "centre_eV": -1.9, "lower_mark_eV": -3.5, "upper_mark_eV": -0.8}, "Cr 3d": {"electrons_per_atom": 4.7, "centre_eV": -2.36, "lower_mark_eV": -4.9, "upper_mark_eV": -1.1}, "V 3d": {"electrons_per_atom": 3.6, "centre_eV": -1.95, "lower_mark_eV": -4.5, "upper_mark_eV": -0.4}, "Se 4p": {"electrons_per_atom": 4.7, "centre_eV": -3.26, "lower_mark_eV": -5.1, "upper_mark_eV": -1.2}}, "shares_within_0.3_eV_of_the_valence_band_top_percent": {"Se 4p": 49, "V 3d": 26, "Cr 3d": 14, "Cu 3d": 6, "the rest": 4}, "shares_within_0.3_eV_of_the_conduction_band_bottom_percent": {"V 3d": 40, "Cr 3d": 27, "Se 4p": 23, "Cu 3d": 1, "the rest": 9}, "shares_of_the_highest_filled_state_percent": {"Se 4p": 58, "V 3d": 23, "Cr 3d": 9, "Cu 3d": 7, "the rest": 3}, "shares_of_the_lowest_empty_state_percent": {"V 3d": 36, "Cr 3d": 36, "Se 4p": 16, "Cu 3d": 1, "the rest": 12}, "other_spins_edge_below_the_valence_band_top_eV": 0.34, "other_spins_edge_above_the_conduction_band_bottom_eV": 0.95, "top_and_bottom_have_opposite_spins": false}, "structure": {"cell": {"a": 10.51}, "sites": [["Cu", "4a", 0, 0, 0], ["Cr", "16e", 0.6281, 0.6281, 0.6281], ["V", "4c", 0.25, 0.25, 0.25], ["Se", "16e", 0.3837, 0.3837, 0.3837], ["Se", "16e", 0.8671, 0.8671, 0.8671]], "relaxed_in": "r²SCAN", "starting_structure": "a calculated one from the Open Quantum Materials Database"}, "ground_state": {"method": "r²SCAN", "program": "our DFT code", "energy_above_hull_meV_per_atom": 19, "magnetic_order": "ferromagnetic"}, "notes_on_the_results": {"notes": ["Energies are from the valence-band top, and states are counted down to −12 eV, or −17 for Cr 3d, V 3d and Se 4p. A shell may have gaps between its marks, so its centre is a mean and needn't be a level. Weight in a distant band can pull a mark far out, and the centre too.", "The remaining notes are on the crystal's structure and ground state.", "Without a U, the gap in r²SCAN of a compound with moments on an open d shell can be several times too narrow."]}, "run_times": {"this_property": ["Our DFT code, r²SCAN single point with density of states (14 atoms, 5×5×5 k-mesh, 9×9×9 k-mesh for the density of states, spin-polarised): 64 s on 16 vCPUs (AMD EPYC)."]}}